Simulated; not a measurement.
{"formula": "V5Mo2", "space_group": "C2/m", "property": "surface energy and work function", "of": {"face": "(1 0 0)", "terminations": ["V, with Mo at 0.66 Å, V at 1.33 Å and V at 1.91 Å beneath it as cut", "Mo, with V at 0.67 Å and V at 1.25 Å beneath it as cut"]}, "method": {"name": "r²SCAN on a slab", "program": "dft", "known_error": "In our r²SCAN tests, work functions were 0.2 eV too low on average and up to 0.7 (37 faces of 16 crystals), and five elements' mean surface energies within 21% of measurement; compounds' are untested."}, "notes": ["The surface stress is rough: in our test on one face of a metal, it went from 0.8 to 1.9 N/m with the mesh and the thickness.", "The slab's two sides differ, so its energy and stress are their means, and any pair of numbers is in the order of the terminations.", "The slab is bare and stoichiometric. A learned potential (PET-OMat) chose its cut and starting positions, from which r²SCAN relaxed it, with its middle held. A reconstruction may have been missed, and no other thickness was tried."], "structure": {"cell": {"a": 9.118, "b": 4.199, "c": 5.126, "beta": 97.94}, "sites": [["V", "2a", 0, 0, 0], ["V", "4i", 0.1474, 0, 0.5698], ["V", "4i", 0.289, 0, 0.1352], ["Mo", "4i", 0.4273, 0, 0.7111]], "relaxed_in": "r²SCAN", "starting_structure": "a guess, made by putting other elements into another crystal's structure, and relaxing or resizing it with learned potentials", "slab": {"atoms": 21, "thickness_A": 13.5, "surface_cell": {"a": 4.2, "b": 5.13, "gamma": 90.0}}}, "values": {"mean_surface_energy_J_per_m2": 2.98, "work_function_eV": [4.08, 4.05], "mean_tensile_surface_stress_averaged_over_directions_N_per_m": 2.4, "outer_atoms_move_out_from_slab_middle_A": [{"V": -0.31}, {"Mo": -0.28}]}, "ground_state": {"method": "r²SCAN", "program": "dft", "energy_above_hull_meV_per_atom": 4, "magnetic_order": "none"}, "notes_on_the_results": {"notes": ["The cut breaks 37.2 V–Mo (2.60 to 3.06 Å), 27.9 V–V (2.63 to 3.04 Å) and 9.3 Mo–Mo (2.69 to 3.07 Å) bonds per nm², for the two new faces together.", "Another cut of this face gives 3.1 J/m²."]}, "run_times": {"this_property": ["The learned potential PET-OMat, first guess at the structure, which DFT may not use (7 atoms): 11 s on 4 vCPUs (AMD EPYC).", "The learned potential PET-OMat, screening and relaxations of candidate slabs, 4 runs (at most 112 atoms): from 35 s (1 face) to 2.5 min (16 faces) on 16 vCPUs (AMD EPYC), summing to 4.4 min.", "r²SCAN relaxation in a fixed cell, 7 runs (cell with vacuum): from 54 s (21 atoms, 72 k-points, 6 steps) to 7.0 min (42 atoms, 40 k-points, 10 steps) on 16 vCPUs (Intel Xeon), summing to 20 min.", "r²SCAN single point, 12 runs: from 28 s (7 atoms, 13×13×13 k-mesh) to 3.0 min (42 atoms, 77 k-points, cell with vacuum) on 16 vCPUs, summing to 17 min.", "Together these used 11 vCPU-hours.", "These runs were for 7 cuts of its faces together."]}}